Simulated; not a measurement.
{"formula": "CdGaPS", "space_group": "R3m", "property": "electric field gradients and quadrupole couplings", "method": {"name": "r²SCAN", "program": "dft", "known_error": "In our tests on 74 crystals, 83 quadrupole couplings of various elements lay typically 10% from the measured ones, and within 25% four times in five, though small ones can be far off."}, "notes": ["The gradients are for atoms at rest. Vzz is the tensor's principal value of largest size. A coupling is the size of eQVzz/h, for the isotope's tabulated quadrupole moment Q (Stone, IAEA, INDC(NDS)-0833, 2021).", "The remaining notes are on the crystal's structure and ground state.", "The gap in r²SCAN is typically 20 to 30% too narrow, by our tests."], "structure": {"cell": {"a": 3.949, "c": 19.997}, "sites": [["Cd", "3a", 0, 0, 0], ["Ga", "3a", 0, 0, 0.4949], ["P", "3a", 0, 0, 0.1261], ["S", "3a", 0, 0, 0.6112]], "relaxed_in": "r²SCAN", "starting_structure": "a calculated one, made by putting other elements into a structure from the Materials Project or the Crystallography Open Database and relaxing it with the learned potential PET-OMat"}, "values": {"sites": {"Cd": {"Vzz_1e21_V_per_m2": -8.88, "asymmetry": 0.0}, "Ga": {"Vzz_1e21_V_per_m2": 4.3, "asymmetry": 0.0, "Vzz_axis": "along c (towards a neighbouring S)", "isotope": "69Ga", "quadrupole_coupling_size_MHz": 17.8, "highest_NQR_line_MHz": 8.89}, "P": {"Vzz_1e21_V_per_m2": -2.12, "asymmetry": 0.0}, "S": {"Vzz_1e21_V_per_m2": 5.74, "asymmetry": 0.0, "isotope": "33S", "quadrupole_coupling_size_MHz": 9.63, "highest_NQR_line_MHz": 4.82}}}, "ground_state": {"method": "r²SCAN", "program": "dft", "energy_above_hull_meV_per_atom": 39, "magnetic_order": "none"}, "notes_on_the_results": {"notes": ["By Löwdin's projections, Ga's p orbital along the axis of Vzz holds 0.55 electrons, and the two across it 0.62 each on average. These counts move charge from anions to cations, so they compare only between sites with like neighbours, and to about 0.03 electron. In our tests an imbalance of under 0.2 electron followed the gradient poorly."]}, "run_times": {"this_property": ["r²SCAN single point with electric field gradients (4 atoms, 500 k-points): 5 s on 4 vCPUs (AMD EPYC).", "r²SCAN single point (4 atoms, 500 k-points): 8 s on 4 vCPUs (AMD EPYC).", "Together these used 52 vCPU-seconds."]}}